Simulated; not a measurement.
{"formula": "FeGa2Se4", "space_group": "P-42m", "property": "surface energy and band edges", "of": {"face": "(1 1 2)", "terminations": ["Ga2Se2, with FeSe at 1.16 Å beneath it as cut", "Se, with FeSe at 0.10 Å beneath it as cut"]}, "method": {"name": "r²SCAN on a slab", "program": "dft"}, "notes": ["The cut breaks 4.1 Fe–Se (2.45 Å) and 2.7 Ga–Se (2.43 Å) bonds per nm², for the two new faces together.", "The slab's two sides differ, so its energy and stress are their means, and any pair of numbers is in the order of the terminations.", "The slab is bare and stoichiometric. A learned potential (PET-OMat) chose its cut.", "The remaining notes are on the crystal's structure and ground state.", "r²SCAN can choose the wrong magnetic order, or give one to a crystal that really has none."], "caution": "Some of these results are doubtful; see the notes after them.", "structure": {"cell": {"a": 5.442, "c": 5.73}, "sites": [["Fe", "1a", 0, 0, 0], ["Ga", "2f", 0.5, 0, 0.5], ["Se", "4n", 0.2619, 0.2619, 0.2418]], "relaxed_in": "r²SCAN", "starting_structure": "a calculated one from the Materials Project", "slab": {"atoms": 112, "thickness_A": 18.4, "surface_cell": {"a": 9.59, "b": 15.39, "gamma": 90.0}}}, "values": {"mean_surface_energy_J_per_m2": null, "ionisation_energy_eV": null, "electron_affinity_eV": null}, "ground_state": {"method": "r²SCAN", "program": "dft", "energy_above_hull_meV_per_atom": 3, "magnetic_order": "antiferromagnetic"}, "notes_on_the_results": {"notes": ["As cut, the slab has an electric field inside, from a polar cut or from charge that passes between its sides, and it wasn't relaxed. Another termination of this face needn't have one. Such a field tilts a slab's levels, and makes its energy depend on its thickness. So its figures are unreliable, and none is given as a value.", "The remaining notes are on the crystal's structure and ground state.", "Without a U, the gap in r²SCAN of a compound with moments on an open d shell can be several times too narrow."], "on_the_method": {"known_error": "None applies, since it gives no value."}}, "run_times": {"this_property": ["The learned potential PET-OMat, first guess at the structure, which DFT may not use (14 atoms): 8 s on 4 vCPUs (AMD EPYC).", "The learned potential PET-OMat, screening and relaxations of candidate slabs, 3 runs: from 1.9 min (at most 96 atoms, 1 face) to 4.5 min (at most 96 atoms, 12 faces) on 16 vCPUs (AMD EPYC), summing to 8.9 min.", "r²SCAN relaxation in a fixed cell, 2 runs (9 k-points, spin-polarised, cell with vacuum): 2.5 min (56 atoms, 6 steps) and 3.1 min (84 atoms, 3 steps) on 16 vCPUs (AMD EPYC).", "r²SCAN single point, 6 runs (spin-polarised): from 29 s (28 atoms, 54 k-points) to 7.9 min (112 atoms, 6 k-points, cell with vacuum) on 16 vCPUs (AMD EPYC), summing to 18 min.", "r²SCAN single point (14 atoms, 90 k-points, spin-polarised): 64 s on 4 vCPUs (AMD EPYC).", "r²SCAN single point (112 atoms, 24 k-points, spin-polarised, cell with vacuum): 14 min on 32 vCPUs (AMD EPYC).", "r²SCAN single point with band energies (84 atoms, 9 k-points, bands at 12 k-points, spin-polarised, cell with vacuum): 6.5 min on 16 vCPUs (AMD EPYC).", "r²SCAN single point with band energies, 2 runs (14 atoms, bands at 1 k-point, spin-polarised): 21 s (36 k-points) and 32 s (54 k-points) on 4 vCPUs (AMD EPYC).", "HSE06 single point with band energies (14 atoms, 36 k-points, bands at 3 k-points, spin-polarised): 2.1 min on 16 vCPUs (AMD EPYC).", "HSE06 single point (56 atoms, 4 k-points, spin-polarised, cell with vacuum): 2.6 h on 32 vCPUs (AMD EPYC).", "Together these used 101 vCPU-hours.", "These runs were for 2 cuts of its faces together."]}}